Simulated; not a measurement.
{"formula": "OsB2", "space_group": "Pmmn", "property": "a first look at the mean thermal expansion and, from orthorhombic up, each axis's", "method": {"name": "quasi-harmonic phonons in a learned potential, starting from the crystal as relaxed in r²SCAN", "program": "the learned potential PET-OMAD", "settings": {"potential": "PET-OMAD"}, "run_in": "PET-OMAD", "by_quantity": ["bulk modulus: PET-OMAD, Reuss's bound at 300 K, on a structure that the potential relaxed and DFT didn't", "Grüneisen parameter: PET-OMAD, quasi-harmonic to first order, on a structure that the potential relaxed and DFT didn't, at 300 K", "heat capacity: PET-OMAD, quasi-harmonic to first order, at constant pressure, on a structure that the potential relaxed and DFT didn't, at 300 K", "linear thermal expansion: PET-OMAD, quasi-harmonic to first order, on a structure that the potential relaxed and DFT didn't, at 300 K; a mean over directions", "mean linear thermal expansion: PET-OMAD, quasi-harmonic to first order, on a structure that the potential relaxed and DFT didn't; a mean over directions"], "in_general": "The potential, not DFT, relaxes the crystal, whose phonons are calculated with it pulled and pushed. Grüneisen's relation gives the expansion, at the volume of 0 K. A potential's phonons can change erratically with strain. Which axis expands most is often wrong. The potential gives the forces and stresses. Our own scripts relax the crystal and take its compliance and force constants by finite differences, phonopy interpolates those, and the scripts sum over the modes.", "caveats": ["In our test PET-OMAD ranked the axes rightly for only 11 of 22 crystals. It leaves out electrons, spins, defects, melting and other changes of phase, and any anharmonicity beyond the modes' shift with strain.", "This first-order formula was chosen here over the full quasi-harmonic one because it matched measured expansions better, and this crystal may have been among those compared."]}, "caution": "Some of these results are doubtful; see the notes after them.", "structure": {"origin_choice": 2, "cell": {"a": 2.876, "b": 4.683, "c": 4.075}, "sites": [["Os", "2a", 0.25, 0.25, 0.1561], ["B", "4e", 0.25, 0.0557, 0.6388]], "relaxed_in": "r²SCAN", "starting_structure": "a measured one from the Crystallography Open Database"}, "values": {"mean_linear_thermal_expansion_at_300_K_by_a_learned_potential_in_10⁻⁶/K": 4.8, "mean_linear_thermal_expansion_from_300_to_1000_K_by_a_learned_potential_in_10⁻⁶/K": 6.4, "mean_Grüneisen_parameter_at_300_K_by_a_learned_potential": 1.39, "thermal_pressure_coefficient_at_300_K_by_a_learned_potential_in_MPa/K": 4.18, "Reuss_bulk_modulus_at_300_K_by_a_learned_potential_in_GPa": "289.7 (and 299.8 at 0 K without vibrations)", "heat_capacity_at_constant_pressure_at_300_K_by_a_learned_potential_in_J/(K·mol_of_atoms)": 16.5, "thermal_expansion_along_a_at_300_K_by_a_learned_potential_in_10⁻⁶/K": 7.3, "thermal_expansion_along_b_at_300_K_by_a_learned_potential_in_10⁻⁶/K": 4.0, "thermal_expansion_along_c_at_300_K_by_a_learned_potential_in_10⁻⁶/K": 3.0}, "notes_on_the_results": {"notes": ["Thermal expansion, quasi-harmonic to first order, in the learned potential PET-OMAD, which learned PBEsol. The potential itself relaxed the crystal, to 9.04 Å³ per atom, and every value here is for that structure, which DFT didn't relax. The phonons are on a dense mesh, with the crystal pulled and pushed a little. The axes are those of its cell in Pmmn, with a = 2.87, b = 4.66 and c = 4.06 Å. The values along them are very unsure: the length of our pulls alone can part two equivalent directions by 10 × 10⁻⁶/K, as it did when hcp Zr was treated as orthorhombic. In our test PET-OMAD ranked the axes rightly for only 11 of 22 crystals. It leaves out electrons, spins, defects, melting and other changes of phase, and any anharmonicity beyond the modes' shift with strain.", "At 300 K the mean linear coefficient is 4.8 × 10⁻⁶/K: 7.3 along a, 4.0 along b and 3.0 along c. The mean coefficient is 1.8 at 100 K, 3.4 at 200 K, 5.6 at 400 K, 6.2 at 500 K, 6.7 at 700 K, 7.0 at 1000 K and 7.1 at 1300 K, and averages 6.4 from 300 to 1000 K. The modes and the stiffness are kept as at 0 K, so a real crystal's coefficient usually rises further when hot.", "At 300 K the coefficient is the mean Grüneisen parameter, 1.39, times the heat capacity, 3.00 J/(K cm³), over three times the bulk modulus, 292.1 GPa by Reuss's bound, all at the volume that zero-point motion gives at 0 K. The first two multiply to the thermal pressure coefficient, by which the pressure rises at fixed volume: 4.18 MPa/K.", "The lowest third of the modes, at 144 cm⁻¹ on average and with 98% of their kinetic energy on Os, have a Grüneisen parameter of 1.38, and add 2.3 × 10⁻⁶/K to the mean coefficient. For the middle third (529 cm⁻¹, 99% on B) those are 1.31 and 1.4, and for the highest (705 cm⁻¹, 99% on B) 1.55 and 1.1.", "If the cell were held, the thermal pressure would grow by 4.71 along a, 3.87 along b and 3.76 along c, in MPa/K. The compliances that turn that into strain, at the volume of 0 K, are S₁₁ = 2.32, S₂₂ = 2.30, S₃₃ = 1.58, S₁₂ = −0.69, S₁₃ = −0.25 and S₂₃ = −0.45 per TPa.", "Zero-point motion changes the static crystal's volume by +0.74%, and warming to 300 K by a further +0.22%. That takes the bulk modulus from the static crystal's 299.8 GPa to 289.7. The heat capacity at 300 K is 16.4 J/(K·mol of atoms) at constant volume, and 16.5 at constant pressure."], "on_the_method": {"caveats": ["The phonons are on a dense mesh, with the crystal pulled and pushed a little. The axes are those of its cell in Pmmn, with a = 2.87, b = 4.66 and c = 4.06 Å. The values along them are very unsure: the length of our pulls alone can part two equivalent directions by 10 × 10⁻⁶/K, as it did when hcp Zr was treated as orthorhombic."]}}, "run_times": {"this_calculation": ["The learned potential PET-OMAD, relaxation (6 atoms): 10 s on 4 vCPUs (AMD EPYC).", "The learned potential PET-OMAD, relaxation, and quasi-harmonic phonons in supercells (6-atom unit cell): 1.9 min on 4 vCPUs (AMD EPYC).", "Together these used 8.3 vCPU-minutes."]}}